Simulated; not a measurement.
{"formula": "Tl2RuW3O12", "space_group": "C2/m", "property": "refractive index and optical absorption", "method": {"name": "r²SCAN by independent particles, moved to HSE06's gap, without excitons, local fields, phonons or spin–orbit coupling", "program": "dft", "known_error": "We have no test on magnets, and in our tests on 54 other crystals with direct gaps over 1.2 eV, it missed the refractive index measured below the gap by 3% on average."}, "notes": ["Spin–orbit coupling, which is left out, may change the gap and this spectrum.", "The onsets share the error of HSE06's gap. In our one test on a magnet of a 4d or 5d metal HSE06's gap was about 2 eV wider than the measured one, and in 44 magnetic insulators of 3d metals it missed by 0.7 eV on average.", "The remaining notes are on the crystal's structure and ground state.", "The magnetic orders were compared without spin–orbit coupling, which is strong on Ru, and can change which is lowest.", "r²SCAN can choose the wrong magnetic order, or give one to a crystal that really has none."], "caution": "Some of these results are doubtful; see the notes after them.", "structure": {"cell": {"a": 12.51, "b": 7.258, "c": 7.243, "beta": 124.84}, "sites": [["Tl", "4i", 0.3416, 0, 0.6331], ["Ru", "2a", 0, 0, 0], ["W", "2c", 0, 0, 0.5], ["W", "4e", 0.25, 0.25, 0], ["O", "4i", 0.0628, 0, 0.32], ["O", "4i", 0.3111, 0, 0.0559], ["O", "8j", 0.1281, 0.1836, 0.6898], ["O", "8j", 0.1284, 0.1877, 0.0632]], "relaxed_in": "r²SCAN", "starting_structure": "a calculated one from the Alexandria database"}, "values": {"refractive_index_at_long_wavelengths": 2.46, "electronic_permittivity": 6.08, "refractive_index_at_589_nm": 2.6, "refractive_index_at_589_nm_by_polarisation": {"along b": 2.46, "at 46° from a": 2.53, "at 11° from c": 2.8}, "birefringence_at_long_wavelengths": 0.245, "birefringence_at_589_nm": 0.332, "abbe_number": null, "onset_of_direct_absorption_at_1_per_μm_eV": 1.62, "onset_above_band_gap_eV": 0.29, "onset_of_direct_absorption_at_10_per_μm_eV": 3.15, "direct_absorption_at_589_nm_per_μm": 0.73, "efficiency_of_an_ideal_solar_cell_0.5_μm_thick_by_direct_absorption_percent": 19.2}, "ground_state": {"method": "r²SCAN", "program": "dft", "energy_above_hull_meV_per_atom": 54, "magnetic_order": "antiferromagnetic"}, "notes_on_the_results": {"notes": ["Every transition is moved up by 1.23 eV, which makes the least direct gap 1.62 eV, as in HSE06. The band gap in HSE06 is 1.33 eV, and without phonons nothing is absorbed between the two.", "The transition across r²SCAN's least direct gap is forbidden or nearly so: its Kane energy 2|p|²/m is under 0.01 eV. The first transition at that point whose mean Kane energy is 1 eV or more lies 2.59 eV higher.", "The polarisations' onsets lie close together: their spread, from where one reaches 1 per μm to where all do, is 0.03 eV.", "Up to 9 eV, the mean ε₂, smoothed by 0.1 eV, has peaks of 1.6 at 1.7 eV, 1.9 at 3.3 eV and 10 at 5.6 eV.", "Light of 589 nm lies above the direct gap, so the index there is the real part of a complex one, which we haven't tested and which can change fast with the wavelength. The mean index rises by 0.3132 from 656 to 486 nm, for an Abbe number of 5.1, which doesn't count, since the crystal absorbs at or near those wavelengths.", "The mean indices, the absorption, its onsets and the efficiency are from n and k averaged over the three principal polarisations, whose permittivities are the eigenvalues of the complex tensor. The electronic permittivity is the mean of those eigenvalues in the static limit, and so needn't be the mean index squared. At 589 nm the three polarisations have indices of 2.46, 2.54 and 2.79, and coefficients 4πk/λ of 0.18, 0.44 and 1.6 per μm. Where the polarisations differ much, a real film or powder can be far from their mean, depending on its grains' size and orientation.", "Sunlight (AM1.5G) offers 35.2 mA/cm² above the band gap of 1.33 eV, of which a film 500 nm thick on a mirror, with no reflection at its front, absorbs 20.4 by direct transitions. With only the radiative loss of a perfect absorber with that gap, a film's efficiency would be 19.2%. That is as uncertain as the absorption near the edge.", "The shift exceeds the gap that it corrects, so the strength of the absorption near the edge is uncertain. Where that absorption is strong, the index is uncertain too, even at long wavelengths. A first run for the transitions at the least direct gap, which isn't listed, settled in another electronic state. It was repeated from the ground state's saved density, and its time includes finding that density again. That density is from an SCF without the optical output, with a smearing of 0.05 eV, starting moments of up to 1.10 μB (the ground state's reach 1.10) and the setting algorithm: direct_min, after 3 other starts had missed the state. The listed iterations are the optical run's alone. In a magnet one shift for all transitions is crude, and those within an ion's own shell, which colour many such crystals, are missing. With Tl, spin–orbit coupling could lower the edge by anything from almost nothing to about 1.2 eV, and no value from this spectrum is corrected for that. If p, d or f levels of Tl and W form a band edge, spin–orbit coupling mixes them, which can brighten a weak or forbidden transition, though not one that parity forbids.", "HSE06 can hold up moments and open a false gap in a compound of a 4d or 5d metal that is really a metal, as many ruthenates and molybdates are.", "The remaining notes are on the crystal's structure and ground state.", "The crystal's relaxation began in space group R-3m with 18 atoms in the primitive cell, and didn't keep that symmetry.", "The ground state's band edges weren't searched for again with spin–orbit coupling, so its gap with that may be too wide.", "Without a U, the gap in r²SCAN of a compound with moments on an open d shell can be several times too narrow."]}, "run_times": {"this_property": ["HSE06 single point with band energies (36 atoms, 15 k-points, bands at 7 k-points, spin-polarised): 2.2 min on 32 vCPUs (Intel Xeon).", "r²SCAN single point with independent-particle optics (36 atoms, 75 k-points, 309 bands, k·p interpolation between the k-points, spin-polarised): 5.6 min on 16 vCPUs (Intel Xeon).", "r²SCAN single point with independent-particle optics (36 atoms, 75 k-points, 1 k-point for the optics, 82 empty bands, spin-polarised): 6.7 min on 16 vCPUs (Intel Xeon).", "Together these used 4.5 vCPU-hours."]}}